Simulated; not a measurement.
{"conductor": "Hf (hcp)", "boundary": "Σ7 (21-30)[0001] symmetric tilt boundary", "disorientation_deg": 21.8, "series": ["The resistance of grain boundaries in Hf (hcp): symmetric tilt about [0001]", "The resistance of grain boundaries in Hf (hcp): twins by 180° about the boundary's normal", "The resistance of the Σ7 (21-30)[0001] symmetric tilt boundary in hcp conductors"], "method": "Landauer transmission at zero bias between two semi-infinite perfect crystals, from plane-wave PAW DFT in our DFT code, in r²SCAN, PBEsol, LAK (the meta-GGA of Lebeda, Aschebrock and Kümmel) and PBEsol+SOC (with spin–orbit coupling), all on one structure. The junction's potential comes from a slab of 105 atoms, with about 15 Å or more of each crystal, k-points that span 38 Å or more, a Gaussian smearing of 0.1 eV and no search for lower electronic states. Each crystal's potential comes from a bulk run of its own. The plane waves fade out smoothly around 330 eV in r²SCAN, 300 eV in PBEsol, 570 eV in LAK and 300 eV in PBEsol+SOC. The conductance per area, G, is averaged over the electrons' energies at 300 K, with the atoms at rest, and is summed over 840 inequivalent k-points in r²SCAN, which the program refined. With G₁ and G₂ the perfect crystals' ballistic conductances, the specific resistance is 1/G − (1/G₁ + 1/G₂)/2, a formula that takes the arriving electrons' directions to be randomised. 1 fΩ m² is 10⁻¹⁵ Ω m². In r²SCAN, PBEsol, LAK and PBEsol+SOC we left out the program's second self-consistent run, at 300 K and on refined k-points.", "structure_found_by": "The clean boundary is flat, ordered and at 0 K. 1,652 trials on interatomic potentials, ranked by the learned potential PET-MAD, proposed its forms. r²SCAN relaxed the best in a periodic bicrystal, whose boundaries are about 13 Å apart, and this is the lowest that ended soundly, or the simplest that ties with it. It was then set between two perfect crystals at r²SCAN's lattice, which were held at the offset of that bicrystal's grains, and r²SCAN relaxed the 25 Å between them again, in a slab with about 7 Å or more of each.", "tests": "On 15 ordered grain boundaries in 11 conductors, 25 Å of each crystal in the slab changed the resistance by at most 0.5%. Relaxing a region about 10 Å thicker around each of those boundaries changed its resistance by at most 2%. As a second code, SIESTA with TBtrans repeated 200 of our smaller ordered boundaries in PBEsol, on the same structures and by the same formula. Of those, 95 had a guest, and 183 were drawn at random. It gave no result on 2 more. Our DFT code's whole resistance differed from SIESTA's by a median 1.3%, and by at most 20%.", "lab_check": "This method missed its lab check. As a share of what measured polycrystals show for each boundary crossed, which is itself uncertain by up to twofold, the median resistance of clean coincidence boundaries was about 90% in Al, 20% in Cu and 20% in Ni. Against less certain measurements it was about 50% in Au and 80% in Mo. Aluminium's coherent twin resisted 9 times as much as in its one measurement, in each of two programs. Earlier studies by this method missed too, as real boundaries in bulk metals resisted more than the calculated ones.", "results": {"r²SCAN": {"specific_resistance_fOhm_m2": 3.13, "conductance_per_fOhm_m2": 0.1974, "perfect_crystal's_ballistic_conductance_per_fOhm_m2": 0.516, "percent_of_channels_reflected": 61.8, "program's_estimate_of_the_k_sum's_error_in_the_conductance_percent": 0.8}, "PBEsol": {"specific_resistance_fOhm_m2": 2.67, "conductance_per_fOhm_m2": 0.2189, "perfect_crystal's_ballistic_conductance_per_fOhm_m2": 0.526, "percent_of_channels_reflected": 58.4, "program's_estimate_of_the_k_sum's_error_in_the_conductance_percent": 0.7}, "LAK": {"specific_resistance_fOhm_m2": 3.76, "conductance_per_fOhm_m2": 0.1748, "perfect_crystal's_ballistic_conductance_per_fOhm_m2": 0.51, "percent_of_channels_reflected": 65.7, "program's_estimate_of_the_k_sum's_error_in_the_conductance_percent": 0.9}, "PBEsol+SOC": {"specific_resistance_fOhm_m2": 2.79, "conductance_per_fOhm_m2": 0.2096, "perfect_crystal's_ballistic_conductance_per_fOhm_m2": 0.506, "percent_of_channels_reflected": 58.6, "program's_estimate_of_the_k_sum's_error_in_the_conductance_percent": 0.8}}, "range_across_methods_as_percent_of_their_mean": 35.4, "resistivity_that_one_such_boundary_across_a_line_every_10_nm_would_add_uOhm_cm": {"r²SCAN": 31.3, "PBEsol": 26.7, "LAK": 37.6, "PBEsol+SOC": 27.9}, "copper_calculated_likewise": {"boundary": "Σ5 (210)[001] symmetric tilt boundary", "specific_resistance_fOhm_m2": {"r²SCAN": 0.142, "PBEsol": 0.14, "LAK": 0.146}, "this_boundary's_over_that": {"r²SCAN": 22, "PBEsol": 19, "LAK": 26}}, "the_boundary": {"about": "In r²SCAN, for the clean boundary in the periodic bicrystal. A bond joins atoms within 3.84 Å. An atom is disturbed if its neighbours lie, as a root mean square, over a tenth of the shortest bond from their places in either grain. The grains are distorted even in their middles, so the bicrystal's two boundaries interact. ", "lattice_constants_A": [3.198, 3.198, 5.047], "energy_J_m2": 0.731, "excess_volume_A3_per_A2": 0.06, "repeat's_area_A2": 42.7, "the_boundary's_plane_is": "a mirror", "disturbed_atoms_per_nm2": 25.8, "net_bonds_missing_per_nm2": 0.0, "shortest_distances_A": {"bicrystal": {"Hf–Hf": 2.83}, "bulk": {"Hf–Hf": 3.13}}}, "its_electrons": {"method": "r²SCAN", "percent_reflected_at_0.15_eV_below_the_Fermi_level_at_it_and_0.15_eV_above": [61, 62, 59]}, "structure": {"repeat_in_the_plane_A": [[5.0465, 0.0, 0.0], [0.0, 8.4624, 0.0]], "lower_crystal": {"fills_the_heights_below_A": 0.815, "vectors_A": [[5.0465, 0.0, 0.0], [0.0, 8.4624, 0.0], [0.0, -3.0223, 1.047]], "atoms_A": [["Hf", 3.785, 3.325, 6.399], ["Hf", 1.262, 5.138, 6.748]]}, "atoms_between_A": [["Hf", 3.785, 1.511, 1.149], ["Hf", 1.262, 3.323, 1.53], ["Hf", 3.785, 6.946, 2.214], ["Hf", 1.262, 0.309, 2.542], ["Hf", 3.785, 3.927, 3.286], ["Hf", 1.261, 5.744, 3.609], ["Hf", 3.784, 0.909, 4.261], ["Hf", 1.262, 2.706, 4.713], ["Hf", 3.784, 6.341, 5.363], ["Hf", 1.261, 8.182, 5.653], ["Hf", 3.785, 3.324, 6.468], ["Hf", 1.262, 5.129, 6.754], ["Hf", 3.785, 0.332, 7.356], ["Hf", 1.263, 2.098, 7.971], ["Hf", 3.788, 5.741, 8.5], ["Hf", 1.264, 7.583, 8.691], ["Hf", 3.785, 2.773, 9.724], ["Hf", 1.264, 4.513, 9.936], ["Hf", 3.767, 8.233, 10.306], ["Hf", 1.249, 1.536, 11.491], ["Hf", 3.784, 5.341, 11.602], ["Hf", 1.257, 7.026, 11.667], ["Hf", 3.771, 2.693, 13.147], ["Hf", 1.254, 4.278, 13.147], ["Hf", 3.889, 8.25, 13.147], ["Hf", 1.257, 7.026, 14.628], ["Hf", 3.784, 5.341, 14.693], ["Hf", 1.249, 1.536, 14.803], ["Hf", 3.767, 8.233, 15.989], ["Hf", 1.264, 4.513, 16.358], ["Hf", 3.785, 2.773, 16.57], ["Hf", 1.264, 7.583, 17.603], ["Hf", 3.788, 5.741, 17.794], ["Hf", 1.263, 2.098, 18.323], ["Hf", 3.785, 0.332, 18.938], ["Hf", 1.262, 5.129, 19.54], ["Hf", 3.785, 3.324, 19.826], ["Hf", 1.261, 8.182, 20.641], ["Hf", 3.784, 6.341, 20.931], ["Hf", 1.262, 2.706, 21.582], ["Hf", 3.784, 0.909, 22.033], ["Hf", 1.261, 5.744, 22.686], ["Hf", 3.785, 3.927, 23.009], ["Hf", 1.262, 0.309, 23.752], ["Hf", 3.785, 6.946, 24.081], ["Hf", 1.262, 3.323, 24.765], ["Hf", 3.785, 1.511, 25.145]], "upper_crystal": {"fills_the_heights_above_A": 25.479, "vectors_A": [[-5.0465, 0.0, 0.0], [0.0, -8.4624, 0.0], [0.0, 3.0223, 1.047]], "atoms_A": [["Hf", 1.262, 5.138, 19.546], ["Hf", 3.785, 3.325, 19.895]]}}, "run_times": ["r²SCAN relaxation between two leads, in our DFT code (73 atoms): 291 s on 32 vCPUs (AMD EPYC 9755).", "r²SCAN transmission in our DFT code (105 atoms): 183 s on one H100.", "PBEsol transmission in our DFT code (105 atoms): 128 s on one H100.", "LAK transmission in our DFT code (105 atoms): 176 s on one H100.", "PBEsol+SOC transmission in our DFT code (105 atoms): 658 s on one H100."]}